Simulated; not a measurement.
{"formula": "C7H8N2O", "space_group": "P2_1", "property": "refractive index and optical absorption", "method": {"name": "r²SCAN+rVV10 by independent particles, moved to HSE06's gap, without excitons, local fields, phonons or spin–orbit coupling", "program": "dft", "known_error": "In our tests on three crystals of molecules or rare-gas atoms the refractive index was 6 to 9% too high, partly because their relaxed cells are denser than the measured ones."}, "notes": ["Local fields, which are strong in a molecule or a molecular ion, would lower the index most along its bonds, and can halve the birefringence, though they hardly changed a carbonate's.", "The onsets rest on HSE06's gap, which is too narrow in such crystals, and leave out excitons, which lower a real edge and so take back much of that error, or reverse it. In our two tests, that gap lay 0.3 and 0.4 eV above the measured edge of absorption.", "The remaining notes are on the crystal's structure and ground state.", "In a crystal of molecules, the gap in r²SCAN+rVV10 was typically 35 to 45% narrower than by G₀W₀ in our tests."], "values": {"refractive_index_at_long_wavelengths": 1.76, "electronic_permittivity": 3.08, "refractive_index_at_589_nm": 1.8, "refractive_index_at_589_nm_by_polarisation": {"along b": 1.74, "at 17° from a": 1.76, "at 23° from c": 1.89}, "birefringence_at_long_wavelengths": 0.137, "birefringence_at_589_nm": 0.151, "abbe_number": 24, "onset_of_direct_absorption_at_1_per_μm_eV": 4.83, "onset_above_band_gap_eV": 0.21, "onset_of_direct_absorption_at_10_per_μm_eV": 4.87, "direct_absorption_at_589_nm_per_μm": 0, "efficiency_of_an_ideal_solar_cell_0.5_μm_thick_by_direct_absorption_percent": 0.0}, "structure": {"cell": {"a": 4.595, "b": 5.164, "c": 13.607, "beta": 95.19}, "sites": [["C", "2a", 0.0246, 0.0065, 0.1995], ["C", "2a", 0.0568, 0.3414, 0.7273], ["C", "2a", 0.1189, 0.5, 0.895], ["C", "2a", 0.21, 0.8656, 0.6078], ["C", "2a", 0.2835, 0.1646, 0.7487], ["C", "2a", 0.346, 0.3248, 0.9159], ["C", "2a", 0.427, 0.157, 0.8435], ["H", "2a", 0.0514, 0.8526, 0.3466], ["H", "2a", 0.0537, 0.6298, 0.9517], ["H", "2a", 0.2027, 0.1411, 0.2169], ["H", "2a", 0.2331, 0.5988, 0.4986], ["H", "2a", 0.3976, 0.4703, 0.3222], ["H", "2a", 0.3939, 0.5219, 0.1406], ["H", "2a", 0.428, 0.2039, 0.4455], ["H", "2a", 0.4621, 0.318, 0.9888], ["O", "2a", 0.0629, 0.3787, 0.3984], ["N", "2a", 0.3513, 0.7178, 0.5463], ["N", "2a", 0.3833, 0.001, 0.6764]], "relaxed_in": "r²SCAN+rVV10", "starting_structure": "a measured one from the Crystallography Open Database"}, "ground_state": {"method": "r²SCAN+rVV10", "program": "dft", "energy_above_hull_meV_per_atom": 128, "magnetic_order": "none"}, "notes_on_the_results": {"notes": ["Every transition is moved up by 0.81 eV, which makes the least direct gap 4.83 eV, as in HSE06. The band gap in HSE06 is 4.62 eV, and without phonons nothing is absorbed between the two.", "The transition across r²SCAN+rVV10's least direct gap, at Γ, is weak: its Kane energy 2|p|²/m is 0.84 eV, as a mean over polarisations. The first transition at that point whose mean Kane energy is 1 eV or more lies 0.52 eV higher. But absorption is strong just above that gap, so the transition across the least direct gap doesn't describe the edge.", "Some polarisation reaches 1 per μm at 4.83 eV, and at 4.96 eV all of them do, a spread of 0.13 eV. The first polarisation lies at 32° from a and the last at 35° from c, 88° apart.", "Up to 12 eV, the mean ε₂, smoothed by 0.1 eV, has peaks of 5.1 at 5.5 eV, 1.5 at 7.6 eV and 1.4 at 8.4 eV.", "The remaining notes are on the crystal's structure and ground state.", "Its volume ends 6% smaller than in the measured structure from which it began. The calculation leaves out thermal and zero-point expansion."]}, "run_times": {"this_property": ["HSE06 single point with band energies (36 atoms, 18 k-points, bands at 7 k-points): 20 s on 16 vCPUs (Intel Xeon).", "r²SCAN+rVV10 single point with independent-particle optics (36 atoms, 48 k-points, 12-point k-mesh for the optics, 134 bands, k·p interpolation between the k-points): 17 s on 16 vCPUs (AMD EPYC).", "r²SCAN+rVV10 single point with independent-particle optics (36 atoms, 48 k-points, 1 k-point for the optics, 53 empty bands): 20 s on 16 vCPUs (AMD EPYC).", "Together these used 15 vCPU-minutes."]}}